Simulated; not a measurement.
{"formula": "YFeRh4Ga2", "space_group": "P4/mmm", "property": "magnetocrystalline anisotropy and orbital moments", "method": {"name": "r²SCAN with spin–orbit coupling, in the projected form, by second variation, summed by tetrahedra", "program": "dft", "known_error": "On 20 ferromagnetic metals in our tests, given their measured structures and orders, it had the measured easy direction for 16 and the anisotropy constant within a factor of two for 10, but another order can reverse its sign. r²SCAN has no unique form for spins that can tilt. On 60 random magnets with small cells, in the DFT code but with smearing, older PAW data and coarser k-meshes, the spin–orbit part in its multicollinear form, which we trust less, differed from the projected form's by a median of 21%, and had the other sign for 6. In the projected form, second variation came within 10% of self-consistent runs for 56 of the 58 of those that had both."}, "notes": ["These values belong to the calculated collinear order, which may well not be the real one, and another order would have others.", "The anisotropy is for 0 K, and includes the dipolar energy. We haven't tested the orbital moments against measurements.", "An element's sites are numbered as they come in the structure.", "The remaining notes are on the crystal's structure and ground state.", "r²SCAN puts the magnetic metals Cr, Fe and Co too low in energy beside many of their compounds, so one that has been made can seem unstable, most of all where that element is among its competing phases.", "r²SCAN can give a metal moments that are too large, or that the real one lacks, and can choose the wrong order."], "caution": "The crystal's structure or ground state is in some doubt; see the notes after the results.", "values": {"anisotropy_constant_MJ_per_m3": -0.54, "anisotropy_energy_meV_per_magnetic_atom": -0.4, "easy_plane_at_right_angles_to": "c", "direction_is_clear_of_the_k_point_error": true, "field_that_turns_it_out_of_the_plane_T": 3.2, "spin_magnetisation_T": 0.43, "orbital_moments_μB": {"spins along c": {"Y": -0.001, "Fe": 0.062, "Rh": 0.017, "Ga2": 0.001}, "spins along a": {"Y": -0.002, "Fe": 0.059, "Rh": 0.019, "Ga2": -0.003}}}, "structure": {"cell": {"a": 4.295, "c": 6.468}, "sites": [["Y", "1a", 0, 0, 0], ["Fe", "1d", 0.5, 0.5, 0.5], ["Rh", "4i", 0, 0.5, 0.2749], ["Ga", "1b", 0, 0, 0.5], ["Ga", "1c", 0.5, 0.5, 0]], "relaxed_in": "r²SCAN", "starting_structure": "a calculated one from the Open Quantum Materials Database"}, "ground_state": {"method": "r²SCAN", "program": "dft", "energy_above_hull_meV_per_atom": 35, "magnetic_order": "ferromagnetic", "kind_of_order_is_decided_in_this_method": false}, "notes_on_the_results": {"notes": ["Spin–orbit coupling is added to the collinear state by second variation. In r²SCAN the spin moments within atomic spheres are Y −0.05, Fe 3.39, Rh 0.33 μB. The magnetic atoms are taken to be those of Fe.", "The spins lie in the plane at right angles to c. Along c they cost 0.40 meV per magnetic atom more, so K = −0.54 MJ/m³, to within about 0.02 from the k-points and how they are summed.", "In meV per magnetic atom, the energy along a less that along c is made of −0.346 from spin–orbit coupling in second variation with smearing, −0.035 from removing the smearing and −0.021 from the dipolar fields between the atoms (without a sample's shape). Half the change in each element's spin–orbit energy is Y −0.016, Fe +0.095, Rh −0.458, Ga +0.031. That splits what two elements cause together equally between them, and would add up to the first part if second order were exact.", "Orbital moments are means over a site's atoms, projected on orthogonalised (Löwdin) atomic orbitals, in second variation, and positive where parallel to the atom's spin.", "As a magnet it has no easy axis, and so no magnetic hardness.", "The dipolar part is summed over the spin density of the run without spin–orbit coupling. It leaves out each atom's field on itself, taking an atom to be all the points that lie nearest to it.", "In its projected form, r²SCAN sees the spin density only along the direction that is being tested, so a tilt of the spins away from that direction has no exchange field.", "The finest k-mesh has 3,456 points. The directions' energies are summed on it by tetrahedra, which have no smearing but converge more slowly with the k-mesh. The density, the spin and orbital moments and the elements' shares have a Gaussian smearing of 0.1 eV. The PAW data and the cutoff, of 561 eV, are the defaults of the DFT code.", "The remaining notes are on the crystal's structure and ground state.", "The magnetic order is undecided, since the lowest states are too close to rank with confidence."]}, "run_times": {"this_property": ["r²SCAN single point (8 atoms, 432 k-points, spin-polarised): 16 s on 4 vCPUs (Intel Xeon).", "NumPy and SciPy, dipolar sum over the spin density: 3 s on 4 vCPUs (Intel Xeon).", "r²SCAN single point with force-theorem magnetic anisotropy, continued from the converged state (8 atoms, 432 k-points, 3,456-point k-mesh for the non-self-consistent bands, spin-polarised): 2.4 min on 4 vCPUs (Intel Xeon).", "Together these used 11 vCPU-minutes."]}}